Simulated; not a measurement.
{"formula": "Ba2SrFe2O6", "space_group": "I4/mmm", "property": "magnetocrystalline anisotropy and orbital moments", "method": {"name": "r²SCAN with spin–orbit coupling, in the projected form, by second variation", "program": "dft", "known_error": "On insulators with first-row d³ or high-spin d⁵ ions in our tests, it missed the measured anisotropy by up to 0.35 meV per magnetic atom. On eight of those in the DFT code, second variation missed by up to 0.13 meV, which was half of that crystal's measured value, and gave the wrong sign for one with a tiny anisotropy. r²SCAN has no unique form for spins that can tilt. On 60 random magnets with small cells, in the DFT code but with older PAW data and coarser k-meshes, the spin–orbit part in its multicollinear form, which we trust less, differed from the projected form's by a median of 21%, and had the other sign for 6. In the projected form, second variation came within 10% of self-consistent runs for 56 of the 58 of those that had both."}, "notes": ["The anisotropy is for 0 K, and includes the dipolar energy. We haven't tested the orbital moments against measurements.", "An element's sites are numbered as they come in the structure.", "The remaining notes are on the crystal's structure and ground state.", "In our tests on oxides, the gap in r²SCAN with a U missed measured ones by 0.5 eV on average, and was about as often too wide as too narrow.", "r²SCAN+U can choose the wrong magnetic order, or give one to a crystal that really has none."], "caution": "Some of these results are doubtful; see the notes after them.", "structure": {"cell": {"a": 3.971, "c": 20.779}, "sites": [["Ba", "4e", 0, 0, 0.1789], ["Sr", "2a", 0, 0, 0], ["Fe", "4e", 0, 0, 0.4026], ["O", "4e", 0, 0, 0.3109], ["O", "8g", 0, 0.5, 0.0803]], "relaxed_in": "r²SCAN+U (U = 2.5 eV on Fe)", "starting_structure": "a calculated one from the Open Quantum Materials Database"}, "values": {"anisotropy_constant_MJ_per_m3": -0.25, "anisotropy_energy_meV_per_magnetic_atom": -0.13, "easy_plane_at_right_angles_to": "c", "direction_is_clear_of_the_known_error": false, "orbital_moments_μB": {"spins along c": {"Fe": 0.019, "O1": -0.002}, "spins along [1 −1 0]": {"Fe": 0.02, "O1": 0.002}}}, "ground_state": {"method": "r²SCAN+U", "program": "dft", "energy_above_hull_meV_per_atom": 0, "magnetic_order": "antiferromagnetic"}, "notes_on_the_results": {"notes": ["In the calculated order, spins are opposed in all of the Fe–Fe pairs at 3.97 Å and in all at 4.05 Å. The real crystal's pattern can be another.", "Spin–orbit coupling is added to the collinear state by second variation. In r²SCAN the spin moments within atomic spheres are Fe ±3.61, O1 ±0.21 μB. This calculation leaves out the U, so its moments and gap differ from the ground state's. Without spin–orbit coupling, and on a rough k-mesh, the gap is about 2.0 eV.", "The spins come out lying in the plane at right angles to c. Along c they cost 0.129 meV per magnetic atom more, so K = −0.253 MJ/m³. In our tests on insulators semilocal functionals have missed by as much as this K, so which direction is easiest is in some doubt. The order has less symmetry than the crystal, and this is for the domain whose spins are reversed by the shortest step along [1 −1 1] and kept by that along [111].", "In meV per magnetic atom, the energy along [1 −1 0] less that along c is made of −0.162 from spin–orbit coupling in second variation and +0.033 from the dipolar fields between the atoms (without a sample's shape). Half the change in each element's spin–orbit energy is Ba +0.032, Sr −0.010, Fe −0.178, O −0.008. That splits what two elements cause together equally between them, and would add up to the first part if second order were exact.", "Orbital moments are means over a site's atoms, projected on orthogonalised (Löwdin) atomic orbitals, in second variation, and positive where parallel to the atom's spin.", "The dipolar part is summed over the spin density of the run without spin–orbit coupling. It leaves out each atom's field on itself, taking an atom to be all the points that lie nearest to it. With touching spheres as the atoms, it would be +0.043 meV per magnetic atom, in place of +0.033.", "In its projected form, r²SCAN sees the spin density only along the direction that is being tested, so a tilt of the spins away from that direction has no exchange field.", "The finest k-mesh has 256 points, with a smearing of 0.05 eV. The directions are compared by their free energies at that smearing. The PAW data and the cutoff, of 594 eV, are the defaults of the DFT code."]}, "run_times": {"this_property": ["r²SCAN single point (22 atoms, 32 k-points, spin-polarised): 22 s on 4 vCPUs (Intel Xeon).", "NumPy and SciPy, dipolar sum over the spin density: 19 s on 4 vCPUs (Intel Xeon).", "r²SCAN single point with force-theorem magnetic anisotropy, continued from the converged state, 2 runs (22 atoms, 32 k-points, spin-polarised): 3.6 min and 8.7 min (256-point k-mesh for the non-self-consistent bands) on 4 vCPUs (Intel Xeon).", "Together these used 52 vCPU-minutes."]}}